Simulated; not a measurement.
{"formula": "KNa3RuO5", "space_group": "C2/m", "property": "Mössbauer parameters", "of": {"nucleus": "99Ru"}, "method": {"name": "r²SCAN", "program": "dft", "known_error": "In our tests its isomer shifts missed 11 measured ones by 0.06 mm/s on average, of a range of 1.9."}, "notes": ["The parameters are for atoms at rest. Velocities are for the γ ray of 89.4 keV. The coupling is eQVzz, for the excited level's tabulated quadrupole moment Q of +231 mb (Stone, IAEA, INDC(NDS)-0833, 2021).", "The hyperfine field rests on the calculated magnetic order, leaves out its orbital and dipolar parts, which can be as large, and isn't given as a value. In our tests on two oxides, with parallel spins, it was 0.9 and 2.9 times the measured one.", "The isomer shift is against Ru metal, from the density at the nucleus by a straight line that is fitted to the measured shifts of 11 sites. Four of those are complex ions, which we calculated in salts of our own choice. We haven't compared this nucleus's calculated couplings with measured ones.", "The gradients are those of the magnetic state, whose order, uneven filling of the orbitals or slight distortion can give a site a gradient or an asymmetry that the structure's symmetry forbids.", "The gradient at Ru depends on how its open d shell is filled, which spin–orbit coupling, left out here, can change. In our tests on four salts of Fe with nearly degenerate d orbitals, the splittings were mostly 1.6 to 3 times too large.", "The remaining notes are on the crystal's structure and ground state.", "r²SCAN can choose the wrong magnetic order, or give one to a crystal that really has none."], "caution": "The crystal's structure or ground state is in some doubt; see the notes after the results.", "values": {"sites": {"Ru": {"isomer_shift_mm_per_s": 0.37, "quadrupole_coupling_mm_per_s": -2.25, "Vzz_1e21_V_per_m2": -29.1, "asymmetry": 0.06, "Vzz_axis": "along a (towards a neighbouring O)", "contact_hyperfine_field_T": null}}}, "structure": {"cell": {"a": 8.931, "b": 7.393, "c": 9.002, "beta": 104}, "sites": [["K", "4g", 0, 0.2492, 0], ["Na", "4i", 0.31, 0, 0.2248], ["Na", "8j", 0.0962, 0.2441, 0.3849], ["Ru", "4i", 0.1915, 0, 0.7587], ["O", "4i", 0.025, 0, 0.238], ["O", "4i", 0.2452, 0, 0.9631], ["O", "4i", 0.4074, 0, 0.7523], ["O", "8j", 0.1645, 0.215, 0.6556]], "relaxed_in": "r²SCAN", "starting_structure": "a guess, made by putting other elements into another crystal's structure, and relaxing or resizing it with learned potentials"}, "ground_state": {"method": "r²SCAN", "program": "dft", "energy_above_hull_meV_per_atom": 0, "magnetic_order": "antiferromagnetic"}, "notes_on_the_results": {"notes": ["At Ru the calculation gives a contact hyperfine field of size 29.7 T.", "By Löwdin's projections, Ru's d orbitals hold 5.96 electrons, and dxy + dx²−y² − (dxz + dyz)/2 − dz² is −0.40, with z along the axis of Vzz. These counts move charge from anions to cations, so they compare only between sites with like neighbours, and to about 0.03 electron. A positive imbalance makes Vzz more positive, but uneven p orbitals, which aren't counted, often outweigh it.", "The remaining notes are on the crystal's structure and ground state.", "Without a U, the gap in r²SCAN of a compound with moments on an open d shell can be several times too narrow.", "The ground state leaves out spin–orbit coupling, which is strong on Ru, and can change or remove the moments, and with them the order and any gap."]}, "run_times": {"this_property": ["r²SCAN single point with electric field gradients (40 atoms, 72 k-points, spin-polarised): 51 s on 16 vCPUs (Intel Xeon).", "r²SCAN single point (40 atoms, 72 k-points, spin-polarised): 68 s on 16 vCPUs (Intel Xeon).", "Together these used 32 vCPU-minutes."]}}